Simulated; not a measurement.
{"formula": "CsSCN", "space_group": "Pnma", "property": "sound speeds, the Debye temperature, and rough estimates of the thermal conductivity", "method": {"name": "Christoffel's equation for sound, starting from the crystal as relaxed in r²SCAN", "program": "VASP 6.6.1", "run_in": "r²SCAN", "by_quantity": ["Debye temperature, longitudinal speed of sound, transverse speed of sound: r²SCAN, from the elastic constants"], "in_general": "The elastic constants, from strained cells in the ground state's own method, give the speeds and the Debye temperature. Cahill's model gives the conductivity of a glass, and Slack's formula a rough one for the crystal, with no scattering calculated and the anharmonicity guessed from Poisson's ratio. In our test on 51 measured crystals, with r²SCAN's elastic constants, Slack's was typically off by a factor of 2.6, either way. The ground state's own program gives the stresses. Our own scripts fit the elastic constants to them, and apply the published formulas."}, "caution": "Some of these results are doubtful; see the notes after them.", "values": {"longitudinal_sound_speed_of_a_polycrystal_in_km/s": 2.6, "shear_sound_speed_of_a_polycrystal_in_km/s": 1.3, "Debye_mean_of_the_sound_speeds_in_km/s": 1.42, "highest_sound_speed_in_any_direction_in_km/s": 3.1, "lowest_sound_speed_in_any_direction_in_km/s": 0.93, "acoustic_impedance_of_a_polycrystal_in_MRayl": 7.7, "Debye_temperature_from_the_elastic_constants_in_K": 141, "least_lattice_thermal_conductivity_at_300_K_by_Cahill's_model_in_W/(m_K)": 0.32, "lattice_thermal_conductivity_at_300_K_by_Slack's_formula_in_W/(m_K)": 0.2}, "structure": {"cell": {"a": 8.044, "b": 6.309, "c": 8.417}, "sites": [["Cs", "4c", 0.1771, 0.25, 0.1078], ["C", "4c", 0.1739, 0.25, 0.5599], ["N", "4c", 0.287, 0.25, 0.4705], ["S", "4c", 0.0214, 0.25, 0.687]], "relaxed_in": "r²SCAN", "starting_structure": "a calculated one from the Materials Project"}, "notes_on_the_results": {"notes": ["Sound, from the elastic constants by VASP's r²SCAN: in a polycrystal 2.60 km/s lengthwise and 1.30 in shear, from a bulk modulus of 13.3 GPa, a shear modulus of 5.0 GPa and a density of 2.97 g/cm³. Its acoustic impedance is 7.7 MRayl.", "The three waves' speeds in km/s are 2.53, 1.70 and 1.06 along a; 2.75, 1.06 and 0.93 along b; 3.05, 1.70 and 0.93 along c. Over all directions they range from 0.93 to 3.10.", "Debye temperature: 141 K, from a mean speed of 1.42 km/s, which is over the single crystal's directions and weights the slowest waves most.", "Cahill's model gives 0.32 W/(m K) at 300 K for the conductivity that its lattice would have as a glass, which is roughly the least that it could have.", "Slack's formula gives 0.16 W/(m K) at 300 K, for 16 atoms in the primitive cell and a Grüneisen parameter of 2.00, which is only guessed from Poisson's ratio, 0.33. No scattering of phonons was calculated. That is under the value for a glass, so one of the two estimates has failed here."]}, "run_times": {"this_calculation": ["The learned potential PET-OMat, finite-difference Hessian to precondition DFT's relaxation, 7 runs (16 atoms): 8 to 12 s each on 4 vCPUs (Intel Xeon), summing to 64 s.", "VASP, r²SCAN relaxation in a fixed cell for the elastic constants, 7 runs (16 atoms, 48 k-points): from 4.0 min (3 steps) to 21 min (7 steps) on 16 vCPUs, summing to 64 min.", "Together these used 17 vCPU-hours."]}}